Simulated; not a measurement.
{"formula": "ScTiPdPt", "space_group": "F-43m", "property": "relaxed structure and formation energy", "method": {"name": "r²SCAN", "program": "dft", "known_error": "On alloys and other crystals with few anions or none in our tests, it missed measured formation enthalpies by 0.05 eV per atom and volumes by 1.5% on average. Its competing phases and elements may have used any of our builds. Put on one zero, their energies agreed within 0.13 meV per atom in nine of ten, but about one magnetic run in fifty ended in another state."}, "notes": ["A learned potential took the relaxation's first steps, and DFT finished it. No distortion of lower symmetry was looked for, except any that an order of spins or orbitals brings, so the crystal may be unstable against one.", "The values with spin–orbit coupling rest on a further run, with no atom moved. All the others leave it out.", "The hull is built from a list of measured and predicted phases of these elements, in the same method. Most of those were relaxed by a learned potential and then loosely by DFT, which in a few left the potential's cell as it was.", "In our tests the cohesive energies of 22 transition metals missed by 0.4 eV per atom on average, and a compound carries its elements' errors in proportion.", "The states at the Fermi level are averaged over about 0.1 eV.", "Our list of phases has no other structure of this formula, so none was compared."], "structure": {"cell": {"a": 6.441}, "sites": [["Sc", "4a", 0, 0, 0], ["Ti", "4b", 0.5, 0.5, 0.5], ["Pd", "4c", 0.25, 0.25, 0.25], ["Pt", "4d", 0.75, 0.75, 0.75]], "relaxed_in": "r²SCAN", "before_relaxation": {"source": "a calculated one from the Alexandria database", "space_group": "F-43m", "cell": {"a": 6.47}, "sites": [["Sc", "4a", 0, 0, 0], ["Ti", "4b", 0.5, 0.5, 0.5], ["Pd", "4c", 0.25, 0.25, 0.25], ["Pt", "4d", 0.75, 0.75, 0.75]]}}, "values": {"formation_energy_eV_per_atom": -0.873, "energy_above_hull_meV_per_atom": 106, "cohesive_energy_eV_per_atom": 5.5, "band_gap_eV": 0.0, "states_at_fermi_level_per_eV_per_atom": 1.0, "unenhanced_sommerfeld_coefficient_mJ_per_K2_per_mol_of_atoms": 2.36, "density_g_per_cm3": 9.8, "volume_Å3_per_atom": 16.7, "magnetic_order": "none", "formation_energy_with_spin_orbit_eV_per_atom": -0.868, "band_gap_with_spin_orbit_eV": 0.0, "states_at_fermi_level_with_spin_orbit_per_eV_per_atom": 1.02, "dimensions_of_bonding": 3, "is_polar": false, "nearest_neighbours_Å": {"Sc–Pd": 2.79, "Sc–Pt": 2.79, "Ti–Pd": 2.79}, "neighbours": {"Sc": "4 Pd at 2.79 Å, 4 Pt at 2.79 Å and 6 Ti at 3.22 Å", "Ti": "4 Pd at 2.79 Å, 4 Pt at 2.79 Å and 6 Sc at 3.22 Å", "Pd": "4 Ti at 2.79 Å, 4 Sc at 2.79 Å and 6 Pt at 3.22 Å", "Pt": "4 Sc at 2.79 Å, 4 Ti at 2.79 Å and 6 Pd at 3.22 Å"}, "lowest_mixture_of_other_formulas": [{"formula": "Sc3Pd5", "space_group": "Cmcm", "share_of_atoms": 0.353, "formation_energy_eV_per_atom": -0.917, "structure_is_from": "OQMD"}, {"formula": "Ti5Pt3", "space_group": "P-4m2", "share_of_atoms": 0.353, "formation_energy_eV_per_atom": -0.866, "structure_is_by_analogy": true}, {"formula": "Sc2TiPt3", "space_group": "Immm", "share_of_atoms": 0.176, "formation_energy_eV_per_atom": -1.225, "structure_is_from": "Alexandria"}, {"formula": "Sc2PdPt", "space_group": "Fm-3m", "share_of_atoms": 0.118, "formation_energy_eV_per_atom": -1.134, "structure_is_from": "the Materials Project"}], "energy_above_that_mixture_meV_per_atom": 106}, "notes_on_the_results": {"notes": ["The formation energy is relative to hcp Sc (ferromagnetic in r²SCAN, unlike the real metal; the moments lower that metal by about 40 meV per Sc atom), ω-Ti (lower in r²SCAN than its usual form), fcc Pd (ferromagnetic in r²SCAN, unlike the real metal; the moments lower that metal by about 10 meV per Pd atom) and fcc Pt.", "No lower state came from starting with parallel or opposed spins. The first, coarse run had moments, which died in the relaxation."]}, "run_times": {"relaxation_and_ground_state": ["The learned potential PET-MAD, first guess at the structure, which DFT may not use (4 atoms): 14 s on 4 vCPUs (AMD EPYC).", "r²SCAN single point, 15 runs: from 3 s (4 atoms, 8×8×8 k-mesh, light settings) to 54 s (16 atoms, 128 k-points, spin-polarised, light settings) on 4 vCPUs, summing to 3.3 min.", "r²SCAN single point (8 atoms, 1,728 k-points, spin-polarised): 57 s on 16 vCPUs (Intel Xeon).", "r²SCAN relaxation, 4 runs (4 atoms): from 12 s (15×15×15 k-mesh, 4 steps) to 35 s (3,456 k-points, 4 steps) on 4 vCPUs, summing to 81 s.", "r²SCAN relaxation (8 atoms, 1,728 k-points, spin-polarised, 4 steps): 81 s on 16 vCPUs (Intel Xeon).", "r²SCAN single point with band energies (4 atoms, 9×9×9 k-mesh, bands at 132 k-points): 9 s on 4 vCPUs (AMD EPYC).", "r²SCAN single point with density of states (4 atoms, 13×13×13 k-mesh): 7 s on 4 vCPUs (AMD EPYC).", "r²SCAN+SOC single point with density of states (4 atoms, 13×13×13 k-mesh): 15 s on 16 vCPUs (Intel Xeon).", "Together these used 61 vCPU-minutes."]}}